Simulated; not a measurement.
{"conductor": "NiSi (MnP type)", "space_group": "Pnma", "grain_boundary": "asymmetric 47° boundary (-1 0 1)/(0 0 -1)", "series": ["Asymmetric high-angle grain boundaries in NiSi (MnP type)"], "method_of_the_energies": "Plane-wave PAW DFT in our DFT code, at 0 K, without vibrations or spin–orbit coupling. The periodic cell has 272 atoms, and two boundaries about 16 Å apart, which an inversion makes alike. r²SCAN relaxed its atoms (to 0.015 eV/Å, on a coarser mesh, and without the program's test for saddles) and its third vector. The energies are single points on a mesh of 20 k-points in the whole zone, in a single layer along the normal, with a Gaussian smearing of 0.15 eV extrapolated to none, and with the search for lower electronic states on. Those in PBEsol and RPBE are on r²SCAN's structures, scaled evenly to each method's own bulk volume. The plane waves fade out smoothly around 480 eV in r²SCAN, 450 eV in PBEsol and 450 eV in RPBE. The boundary's energy is the excess over the perfect crystal, strained as each grain is, on the same k-points in the plane, so that much of their error cancels.", "method_of_the_resistance": "Landauer transmission at zero bias between two semi-infinite perfect crystals, from plane-wave PAW DFT in our DFT code, in r²SCAN, PBEsol and LAK (the meta-GGA of Lebeda, Aschebrock and Kümmel), all on one structure. The junction's potential comes from a slab of 444 atoms, with about 15 Å or more of each crystal, k-points that span 38 Å or more, a Gaussian smearing of 0.1 eV and no search for lower electronic states. Each crystal's potential comes from a bulk run of its own. The plane waves fade out smoothly around 480 eV in r²SCAN, 360 eV in PBEsol and 570 eV in LAK. The conductance per area, G, is averaged over the electrons' energies at 300 K, with the atoms at rest, and is summed over 44 inequivalent k-points in r²SCAN, on a fixed mesh of 14×6. With G₁ and G₂ the perfect crystals' ballistic conductances, the specific resistance is 1/G − (1/G₁ + 1/G₂)/2, a formula that takes the arriving electrons' directions to be randomised. 1 fΩ m² is 10⁻¹⁵ Ω m². The junction is one boundary of the periodic cell, cut midway to the next on each side, and not relaxed again. The program's second, refined self-consistent run was left out.", "structure_found_by": "Learned potentials only proposed the structures. 4 independent searches, and one more from their best, made 8,290 trials on the learned PET-MAD-XS, many with annealing, that varied the grains' slide and the boundary's number of atoms, and exchanged unlike atoms, at the crystal's own composition. The learned PET-MAD ranked the best, and another learned potential annealed the lowest again. r²SCAN relaxed 15 candidates, and this is the lowest that ended soundly, as the relaxation's mesh ranked them. No larger repeat was tried, and the search kept the boundary to a layer about 10 Å thick.", "tests": "These tests began from our usual meshes, which have a single layer of k-points along the normal. We tested one randomly drawn high-angle boundary in each of nine conductors, in r²SCAN. Grains about 1.7 times as thick changed the energy by at most 3%. Outside MoSi2, they changed the resistance by 4% in Cu and by under 2% in the rest. In six, 18 Å of each crystal in place of 11, and a finer sum over k-points, each changed the resistance by under 1%. MoSi2's changed by 7% with a longer slab and by 2% with a finer sum. Searches twice as long, from other seeds, changed the energy by at most 1.9% for eight boundaries in elemental metals and eight in compounds, but two of their resistances by 5 and 9%. For one boundary each in CoAl, RhAl, IrAl, NiSi and NiSi2, 22 Å of each crystal in place of 15 changed the resistance by at most 0.4%, though a crystal's potential had strayed by up to 0.5 eV. On 15 ordered grain boundaries in 11 conductors, 25 Å of each crystal in the slab changed the resistance by at most 0.5%. As a second code, SIESTA with TBtrans repeated 21 of our smaller general boundaries and faults in PBEsol, on the same structures and by the same formula. Of those, 9 had guests, and all were drawn at random. Our DFT code's whole resistance differed from SIESTA's by a median 0.9%, and by at most 19%.", "lab_check": "We found no usable measurement of the resistance of a boundary or fault in such a compound. On elemental metals' clean boundaries this method missed its lab check, as in earlier studies, since real polycrystals resisted up to several times as much. These energies haven't been compared with measurements.", "geometry": {"chosen": "At random, from the boundaries with unlike planes on the two sides that fit a small periodic cell, are turned by over 15° and lie over 10° from a symmetric one. It stands for a general boundary, but isn't a draw from a real film's.", "lower grain": {"plane": "(-1 0 1)", "along_x": "[0 -1 0]"}, "upper grain": {"plane": "(0 0 -1)", "along_x": "[0 -1 0]"}, "disorientation_deg": 47, "that_smallest_equivalent_rotation's_axis_from_the_boundary's_normal_deg": 90, "largest_strain_of_either_grain_in_the_plane_percent": 0.71, "r²SCAN_lattice_constants_A": [5.111, 3.345, 5.569]}, "doubts": ["Some of these results are doubtful; see the notes after them."], "energy_J_m2": {"r²SCAN": 0.76, "PBEsol": 0.76, "RPBE": 0.68}, "resistance": {"r²SCAN": {"specific_resistance_fOhm_m2": 2.36, "conductance_per_fOhm_m2": 0.2429, "perfect_crystal's_ballistic_conductance_per_fOhm_m2": {"lower grain": 0.63, "upper grain": 0.52}, "percent_of_channels_reflected": {"lower grain": 61.4, "upper grain": 53.3}, "percent_that_must_reflect_for_want_of_a_channel_at_the_same_wavevector_of_this_cell": {"lower grain": 19.0, "upper grain": 2.0}, "change_in_the_resistance_on_every_other_k_point_percent": 1.2}, "PBEsol": {"specific_resistance_fOhm_m2": 2.28, "conductance_per_fOhm_m2": 0.2492, "perfect_crystal's_ballistic_conductance_per_fOhm_m2": {"lower grain": 0.638, "upper grain": 0.527}, "percent_of_channels_reflected": {"lower grain": 60.9, "upper grain": 52.7}, "percent_that_must_reflect_for_want_of_a_channel_at_the_same_wavevector_of_this_cell": {"lower grain": 19.0, "upper grain": 2.0}, "change_in_the_resistance_on_every_other_k_point_percent": 0.5}, "LAK": {"specific_resistance_fOhm_m2": 2.41, "conductance_per_fOhm_m2": 0.2395, "perfect_crystal's_ballistic_conductance_per_fOhm_m2": {"lower grain": 0.624, "upper grain": 0.518}, "percent_of_channels_reflected": {"lower grain": 61.6, "upper grain": 53.7}, "percent_that_must_reflect_for_want_of_a_channel_at_the_same_wavevector_of_this_cell": {"lower grain": 19.0, "upper grain": 2.0}, "change_in_the_resistance_on_every_other_k_point_percent": 2.5}}, "its_range_across_methods_as_percent_of_their_mean": 5.5, "resistivity_that_one_such_boundary_across_a_line_every_10_nm_would_add_uOhm_cm": {"r²SCAN": 23.6, "PBEsol": 22.8, "LAK": 24.1}, "resistance_over_that_of_a_wall_that_scatters_every_electron_at_random": {"r²SCAN": 1.3, "PBEsol": 1.3, "LAK": 1.4}, "copper_by_the_same_methods": {"of": "the mean of six asymmetric high-angle grain boundaries", "specific_resistance_fOhm_m2": {"r²SCAN": 0.185, "PBEsol": 0.184, "LAK": 0.19}, "this_one's_over_that": {"r²SCAN": 13, "PBEsol": 12, "LAK": 13}}, "another_form_of_this_boundary": {"about": "In r²SCAN, the highest form on which one of the searches ended, as the relaxation's mesh ranked them.", "energy_J_m2": 0.87, "specific_resistance_fOhm_m2": 1.86}, "the_boundary": {"about": "In r²SCAN, against the perfect crystal with as many atoms. An atom is disturbed if its dozen or so nearest neighbours lie, as a root mean square, over 0.23 Å from their places on either side, where one of the wrong element counts as missing.", "repeat's_area_A2": 101.8, "excess_volume_A3_per_A2": 0.1, "disturbed_atoms_per_nm2": 33.4, "thickness_of_their_layer_A": 5.4, "change_in_pairs_within_2.52_A_per_nm2": {"Si–Si": 2.0, "Si–Ni": -3.9, "Ni–Ni": 2.0}, "shortest_distances_A": {"Si–Si": {"here": 2.31, "in_the_bulk": 2.65}, "Si–Ni": {"here": 2.2, "in_the_bulk": 2.26}, "Ni–Ni": {"here": 2.49, "in_the_bulk": 2.64}}, "roomiest_hole's_distance_to_its_atoms_A": {"here": 2.14, "in_the_bulk": 1.93}}, "structure": {"repeat_in_the_plane_A": [[6.6893, 0.0, 0.0], [0.0, 15.2254, 0.0]], "lower_crystal": {"fills_the_heights_below_A": 0.0, "vectors_A": [[-3.3446, 0.0, 0.0], [0.0, -7.6127, 0.0], [0.0, -3.4751, 3.7623]], "atoms_A": [["Ni", 0.836, 2.876, 2.565], ["Ni", -0.836, 2.495, -1.139], ["Ni", -0.836, 4.736, -2.565], ["Ni", 0.836, 5.117, 1.139], ["Si", 0.836, 0.963, -0.362], ["Si", -0.836, 3.526, 0.987], ["Si", -0.836, 6.65, 0.362], ["Si", 0.836, 4.087, -0.987]]}, "atoms_between_A": [["Si", 2.508, 14.262, 0.308], ["Si", 5.852, 14.262, 0.308], ["Si", 5.851, 6.643, 0.418], ["Si", 2.507, 6.643, 0.418], ["Si", 5.854, 11.127, 0.814], ["Si", 2.509, 11.127, 0.813], ["Ni", 0.838, 12.724, 0.994], ["Ni", 4.183, 12.724, 0.994], ["Ni", 5.855, 8.876, 1.135], ["Ni", 2.51, 8.876, 1.135], ["Si", 5.852, 3.532, 1.155], ["Si", 2.508, 3.533, 1.154], ["Ni", 5.854, 1.253, 1.253], ["Ni", 2.51, 1.253, 1.253], ["Ni", 0.836, 5.126, 1.292], ["Ni", 4.181, 5.126, 1.293], ["Ni", 0.834, 10.461, 2.386], ["Ni", 4.179, 10.461, 2.386], ["Ni", 2.507, 14.245, 2.556], ["Ni", 5.852, 14.245, 2.556], ["Ni", 5.851, 6.614, 2.698], ["Ni", 2.506, 6.614, 2.698], ["Si", 0.835, 8.202, 2.751], ["Si", 4.18, 8.201, 2.751], ["Ni", 0.835, 2.906, 2.751], ["Ni", 4.178, 2.907, 2.751], ["Si", 4.181, 0.627, 2.803], ["Si", 0.836, 0.627, 2.803], ["Si", 4.18, 12.686, 3.238], ["Si", 0.835, 12.686, 3.238], ["Si", 4.179, 5.134, 3.6], ["Si", 0.835, 5.134, 3.6], ["Si", 2.507, 10.758, 3.878], ["Si", 5.851, 10.758, 3.878], ["Si", 5.851, 3.192, 4.348], ["Si", 2.506, 3.192, 4.349], ["Si", 5.853, 0.01, 4.695], ["Si", 2.508, 0.011, 4.695], ["Ni", 5.853, 12.967, 4.788], ["Ni", 2.508, 12.967, 4.788], ["Si", 5.853, 7.682, 4.796], ["Si", 2.508, 7.682, 4.797], ["Ni", 0.836, 9.26, 4.811], ["Ni", 4.18, 9.26, 4.811], ["Ni", 4.181, 1.57, 4.992], ["Ni", 0.836, 1.57, 4.992], ["Ni", 5.852, 5.413, 5.24], ["Ni", 2.508, 5.414, 5.241], ["Ni", 5.851, 10.735, 6.09], ["Ni", 2.506, 10.734, 6.091], ["Ni", 0.834, 14.477, 6.2], ["Ni", 4.178, 14.477, 6.2], ["Si", 4.18, 12.263, 6.308], ["Si", 0.835, 12.264, 6.308], ["Ni", 4.18, 7.086, 6.435], ["Ni", 0.832, 7.086, 6.435], ["Ni", 5.853, 3.066, 6.566], ["Ni", 2.508, 3.066, 6.567], ["Si", 4.18, 4.754, 6.879], ["Si", 0.836, 4.754, 6.879], ["Si", 0.834, 9.53, 7.097], ["Si", 4.179, 9.53, 7.097], ["Si", 0.835, 1.402, 7.273], ["Si", 4.18, 1.402, 7.273], ["Si", 5.851, 14.643, 7.691], ["Si", 2.506, 14.643, 7.692], ["Si", 2.507, 6.774, 8.027], ["Si", 5.852, 6.773, 8.031], ["Si", 2.508, 11.458, 8.201], ["Si", 5.853, 11.458, 8.201], ["Ni", 0.837, 13.104, 8.595], ["Ni", 4.181, 13.104, 8.595], ["Ni", 0.835, 3.23, 8.6], ["Ni", 4.18, 3.23, 8.6], ["Ni", 0.835, 8.126, 8.785], ["Ni", 4.179, 8.126, 8.785], ["Ni", 5.852, 1.318, 8.947], ["Ni", 2.508, 1.319, 8.947], ["Ni", 0.836, 5.638, 9.231], ["Ni", 4.179, 5.638, 9.231], ["Ni", 4.18, 10.619, 9.484], ["Ni", 0.835, 10.619, 9.484], ["Si", 2.507, 4.019, 9.866], ["Si", 5.852, 4.021, 9.865], ["Si", 5.853, 14.256, 9.966], ["Si", 2.508, 14.257, 9.967], ["Si", 2.508, 9.044, 10.035], ["Si", 5.853, 9.044, 10.035], ["Si", 4.179, 2.071, 10.657], ["Si", 0.834, 2.071, 10.657], ["Si", 4.179, 12.397, 10.854], ["Si", 0.834, 12.397, 10.854], ["Si", 0.834, 7.209, 10.92], ["Si", 4.178, 7.209, 10.92], ["Ni", 5.853, 5.64, 11.474], ["Ni", 2.508, 5.64, 11.474], ["Ni", 2.507, 0.677, 11.485], ["Ni", 5.852, 0.677, 11.486], ["Ni", 2.507, 10.777, 11.504], ["Ni", 5.852, 10.777, 11.504], ["Ni", 5.852, 3.146, 12.087], ["Ni", 2.507, 3.146, 12.087], ["Ni", 5.852, 13.336, 12.114], ["Ni", 2.507, 13.336, 12.114], ["Ni", 2.506, 8.194, 12.2], ["Ni", 5.851, 8.194, 12.2], ["Si", 4.18, 4.69, 12.731], ["Si", 0.835, 4.69, 12.731], ["Si", 4.179, 14.955, 12.741], ["Si", 0.834, 14.955, 12.741], ["Si", 4.179, 9.812, 12.748], ["Si", 0.834, 9.812, 12.748], ["Si", 5.852, 11.655, 13.663], ["Si", 2.508, 11.655, 13.663], ["Si", 2.508, 1.516, 13.67], ["Si", 5.853, 1.516, 13.67], ["Si", 5.853, 6.521, 13.689], ["Si", 2.508, 6.521, 13.689], ["Ni", 4.18, 13.247, 14.226], ["Ni", 0.835, 13.247, 14.226], ["Ni", 4.18, 8.141, 14.272], ["Ni", 0.836, 8.141, 14.272], ["Ni", 0.836, 3.07, 14.297], ["Ni", 4.18, 3.07, 14.297], ["Ni", 0.835, 10.704, 14.942], ["Ni", 4.18, 10.703, 14.942], ["Ni", 0.836, 0.551, 14.949], ["Ni", 4.18, 0.551, 14.949], ["Ni", 0.836, 5.597, 14.953], ["Ni", 4.18, 5.597, 14.953], ["Si", 5.853, 14.19, 15.509], ["Si", 2.508, 14.19, 15.509], ["Si", 5.853, 9.107, 15.534], ["Si", 2.508, 9.107, 15.534], ["Si", 5.853, 4.01, 15.559], ["Si", 2.509, 4.01, 15.559]], "upper_crystal": {"fills_the_heights_above_A": 16.002, "vectors_A": [[-3.3446, 0.0, 0.0], [0.0, -5.0751, 0.0], [0.0, 0.0, 5.5846]], "atoms_A": [["Ni", 4.18, 15.767, 14.945], ["Ni", 2.508, 13.31, 17.737], ["Ni", 2.508, 10.772, 17.059], ["Ni", 4.18, 13.229, 14.266], ["Si", 4.18, 14.9, 18.328], ["Si", 2.508, 14.176, 15.536], ["Si", 2.508, 11.639, 13.675], ["Si", 4.18, 12.363, 16.468]]}}, "notes_on_the_results": {"doubts": ["Atoms in the middle between the two boundaries lie up to 0.2 Å from the crystal's sites, so the junction is strained where it meets the perfect crystals, and a longer cell may give other values.", "In r²SCAN, PBEsol and LAK: a crystal's potential in the slab strays from its bulk's by over 0.15 eV somewhere, so the slab may be too short."]}, "run_times": ["r²SCAN relaxation of the bulk, in our DFT code (8 atoms): 39 s on 16 vCPUs (AMD EPYC).", "r²SCAN relaxation of the two strained crystals, in our DFT code (8 atoms): 143 s on 16 vCPUs (AMD EPYC).", "search for the boundary's low forms, on the learned potentials PET-MAD-XS and PET-MAD, 5 runs: 6,258 to 6,289 s each on 32 vCPUs (AMD EPYC).", "anneals by molecular dynamics, and relaxations with a learned potential, and not DFT, 3 runs (272 to 284 atoms): 346 to 405 s each on one shared H100.", "r²SCAN relaxation of a form of the boundary, in our DFT code, 15 runs (272 to 284 atoms): 13 to 21 s each on one H100.", "r²SCAN single points of the grains' perfect crystals, in our DFT code, 2 runs (8 atoms): 15 to 20 s each on one H100.", "r²SCAN single point of the bicrystal, in our DFT code, 2 runs (272 to 280 atoms): 91 to 101 s each on one H100.", "PBEsol relaxation of the bulk, in our DFT code (8 atoms): 23 s on 16 vCPUs (AMD EPYC).", "PBEsol single point of the bicrystal, in our DFT code (272 atoms): 51 s on one H100.", "PBEsol single points of the grains' perfect crystals, in our DFT code (8 atoms): 24 s on one H100.", "RPBE relaxation of the bulk, in our DFT code (8 atoms): 23 s on 16 vCPUs (AMD EPYC).", "RPBE single point of the bicrystal, in our DFT code (272 atoms): 58 s on one H100.", "RPBE single points of the grains' perfect crystals, in our DFT code (8 atoms): 11 s on one H100.", "r²SCAN transmission in our DFT code, 2 runs (444 to 448 atoms): 204 to 206 s each on one H100.", "PBEsol transmission in our DFT code (444 atoms): 148 s on one H100.", "LAK transmission in our DFT code (444 atoms): 254 s on one H100."]}